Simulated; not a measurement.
{"formula": "Na3LiZn2H8", "space_group": "P-3m1", "property": "Bader charges", "method": {"name": "r²SCAN, with Bader's analysis of the density", "program": "our DFT code", "known_error": "In our tests on over 100 crystals, our DFT code's and VASP's mean charges of an element differed by 0.01 e in the median, and by about 0.3 e at most, in perchlorates, where our DFT code's match a calculation with all the electrons."}, "notes": ["Sites are numbered by element in the order of the structure's list, and are given only where an element's atoms differ by 0.05 e or more.", "A Bader charge is not an oxidation state: in a salt it's usually smaller, and in an alloy it also counts how the atoms share the space.", "Our own script averages the atoms' charges, and gives any maximum of the density on a bond between two like atoms of a non-metal or metalloid to those atoms.", "The remaining notes are on the crystal's structure and ground state.", "The gap in r²SCAN is typically 20 to 30% too narrow, by our tests."], "structure": {"cell": {"a": 5.26, "c": 6.628}, "sites": [["Na", "1a", 0, 0, 0], ["Na", "2d", "1/3", "2/3", 0.3431], ["Li", "1b", 0, 0, 0.5], ["Zn", "2d", "1/3", "2/3", 0.7828], ["H", "2d", "1/3", "2/3", 0.0206], ["H", "6i", 0.1681, 0.8319, 0.6828]], "relaxed_in": "r²SCAN", "starting_structure": "a calculated one from the Alexandria database"}, "values": {"mean_charges_e": {"Na": 0.87, "Li": 0.88, "Zn": 0.61, "H": -0.59}, "charges_of_unlike_sites_e": {"H1": -0.52, "H2": -0.61}, "mean_basin_volumes_Å3": {"Na": 9.7, "Li": 3.6, "Zn": 16.2, "H": 11.7}}, "ground_state": {"method": "r²SCAN", "program": "our DFT code", "energy_above_hull_meV_per_atom": 3, "magnetic_order": "none"}, "run_times": {"this_property": ["Our DFT code, r²SCAN single point with Bader charges (14 atoms, 288 k-points): 19 s on 4 vCPUs (Intel Xeon)."]}}